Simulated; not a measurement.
{"formula": "Mg2ZnSeS2", "space_group": "Cmc2_1", "property": "Pockels effect", "method": {"name": "r²SCAN perturbation theory for χ⁽²⁾, the Raman tensors, the Born charges and the vibrations at Γ, in a clamped cell at 0 K and at low optical frequency", "program": "The DFT code for χ⁽²⁾, the Raman tensors and the refractive indices for the vibrations, the Born charges and the clamped permittivity for the crystal's structure, with our own scripts for combining those by Veithen, Gonze and Ghosez's formula", "known_error": "In our tests on ten bulk crystals with gaps over 1.5 eV in r²SCAN, a main entry was typically 16% from the measured one and 0.6 to 1.3 times it, but three or four times off against films of AlN and GaN, and other entries were rougher."}, "notes": ["r is in Voigt's notation, with x, y and z along a, b and c. Symmetry gives the entries that aren't listed, and all change sign in the inverted crystal.", "Each largest value is over all polarisations of the light and directions of the field. The field's sense, which isn't given, is the one that makes r positive, and its parts' signs follow that.", "A field E changes the refractive index n by −n³rE/2.", "A direction in square brackets is a lattice vector's.", "The remaining notes are on the crystal's structure and ground state.", "The gap in r²SCAN is typically 20 to 30% too narrow, by our tests."], "values": {"largest_r_pm_per_V": 0.39, "largest_n3r_pm_per_V": 3.67, "largest_n3r_over_the_permittivity_along_the_field_pm_per_V": 0.52, "of_the_largest_r": {"light_polarised": "along [011]", "field": "at θ = 85° from z and φ = 90° from x", "electrons_part_pm_per_V": 0.43, "ions_part_pm_per_V": -0.04, "clamped_permittivity_along_the_field": 7.06, "vibrations_that_give_most": [{"frequency_cm-1": 344, "part_pm_per_V": -0.2, "kinetic_energy": "54% on Mg and 46% on S"}, {"frequency_cm-1": 201, "part_pm_per_V": 0.09, "kinetic_energy": "54% on Se and 43% on Zn"}]}, "r_pm_per_V": {"r42": 0.39, "r23": 0.22, "r51": 0.2, "r33": -0.18, "r13": 0.08}, "electrons_parts_pm_per_V": {"r42": 0.44, "r23": 0.45, "r51": 0.37, "r33": -0.7, "r13": 0.39}, "ions_parts_pm_per_V": {"r42": -0.05, "r23": -0.24, "r51": -0.17, "r33": 0.52, "r13": -0.31}, "refractive_indices_for_light_polarised": {"along a": 2.092, "along b": 2.101, "along c": 2.132}}, "structure": {"cell": {"a": 11.991, "b": 6.971, "c": 6.532}, "sites": [["Mg", "8b", 0.1706, 0.1625, 0], ["Zn", "4a", 0, 0.3251, 0.4845], ["Se", "4a", 0, 0.3421, 0.8607], ["S", "8b", 0.163, 0.1692, 0.3759]], "relaxed_in": "r²SCAN", "starting_structure": "a calculated one from the Alexandria database"}, "ground_state": {"method": "r²SCAN", "program": "dft", "energy_above_hull_meV_per_atom": 36, "magnetic_order": "none"}, "notes_on_the_results": {"notes": ["The electrons' response keeps r²SCAN's own gap, which is about 3.4 eV on its k-mesh, though a mesh can miss the band edges. The cell is clamped, as above its acoustic resonances, so the part that a piezoelectric strain adds is left out.", "The product n³r is largest for about the same light and field as r.", "The ratio of n³r to the clamped permittivity along the field is largest for about the same light and field as r.", "The structure was relaxed with older ones. The vibrations and the Born charges have the older ones too."]}, "run_times": {"this_property": ["r²SCAN DFPT Γ-point phonons, permittivity and Born charges with their ground state (12 atoms, 36 k-points, further k-points of its own for the field's response): 39 s on 16 vCPUs (AMD EPYC).", "r²SCAN DFPT Raman tensors and χ⁽²⁾ with their ground state (12 atoms, 3×3×3 k-mesh, further k-points of its own for the field's response): 85 s on 16 vCPUs (Intel Xeon).", "Together these used 33 vCPU-minutes."]}}